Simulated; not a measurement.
{"formula": "K2GaB5O10·4H2O", "space_group": "C222_1", "property": "relaxed structure and formation energy", "method": {"name": "r²SCAN", "program": "dft", "known_error": "On oxides and halides in our tests, it missed measured formation enthalpies by 0.07 eV per atom and volumes by 1% on average. Its competing phases and elements may have used any of our builds. Put on one zero, their energies agreed within 0.13 meV per atom in nine of ten, but about one magnetic run in fifty ended in another state."}, "notes": ["The hull is built from a list of measured and predicted phases of these elements, in the same method. Most of those were relaxed by a learned potential and then loosely by DFT, which in a few left the potential's cell as it was.", "The formation energy leaves out zero-point energy, which matters with so much hydrogen.", "A label such as H1 counts that element's sites, in the structure's order.", "Our list of phases has no other structure of this formula, so none was compared.", "The gap in r²SCAN is typically 20 to 30% too narrow, by our tests."], "caution": "Some of these results are doubtful; see the notes after them.", "structure": {"cell": {"a": 10.055, "b": 9.466, "c": 13.74}, "sites": [["K", "8c", 0.2284, 0.1633, 0.3908], ["Ga", "4b", 0, 0.8777, 0.25], ["H", "8c", -0.012, 0.0621, 0.5363], ["H", "8c", 0.0434, 0.4049, 0.2031], ["H", "8c", 0.055, 0.3721, 0.0417], ["H", "8c", 0.159, 0.2992, 0.1097], ["B", "4a", 0.314, 0, 0], ["B", "8c", 0.0949, 0.3199, 0.6155], ["B", "8c", 0.2261, 0.0265, 0.1696], ["O", "4a", 0.9534, 0, 0], ["O", "4b", 0, 0.3442, 0.25], ["O", "8c", -0.0008, 0.2257, 0.6372], ["O", "8c", 0.0988, 0.3795, 0.5249], ["O", "8c", 0.14, 0.386, 0.0756], ["O", "8c", 0.147, 0.0096, 0.7556], ["O", "8c", 0.1901, 0.3566, 0.6848], ["O", "8c", 0.2307, 0.0414, 0.9177]], "relaxed_in": "r²SCAN", "before_relaxation": {"source": "a measured one from the Crystallography Open Database", "space_group": "C222_1", "cell": {"a": 9.393, "b": 10.38, "c": 13.805}, "sites": [["K", "8c", 0.2488, 0.1558, 0.3952], ["Ga", "4b", 0, 0.8719, 0.25], ["H", "8c", 0.0085, 0.047, 0.5329], ["H", "8c", 0.029, 0.3276, 0.2053], ["H", "8c", 0.0517, 0.4197, 0.0653], ["H", "8c", 0.102, 0.2882, 0.0818], ["B", "4a", 0.3001, 0, 0], ["B", "8c", 0.1029, 0.3264, 0.6176], ["B", "8c", 0.2214, 0.0218, 0.1709], ["O", "4a", 0.9389, 0, 0], ["O", "4b", 0, 0.2786, 0.25], ["O", "8c", 0.0092, 0.2318, 0.6378], ["O", "8c", 0.116, 0.3775, 0.5253], ["O", "8c", 0.1206, 0.3774, 0.0776], ["O", "8c", 0.1395, 0.009, 0.7564], ["O", "8c", 0.187, 0.3715, 0.6904], ["O", "8c", 0.219, 0.0415, 0.9175]]}}, "values": {"formation_energy_eV_per_atom": -1.922, "energy_above_hull_meV_per_atom": 20, "cohesive_energy_eV_per_atom": 5.05, "band_gap_eV": 5.53, "gap_is_direct": true, "least_direct_gap_eV": 5.53, "density_g_per_cm3": 2.2, "volume_Å3_per_atom": 10.9, "magnetic_order": "none", "dimensions_of_bonding": 3, "is_polar": false, "nearest_neighbours_Å": {"H–O": 0.96, "B–O": 1.34, "Ga–O": 1.82, "K–O": 2.72}, "neighbours": {"K": "9 O (8 at 2.72 to 3.05 and 1 at 3.46 Å) [2 more O at 3.82 to 3.92 Å]", "Ga": "4 O (2 at 1.82 and 2 at 1.83 Å) [GaO₄ tetrahedron, angles 106 to 115°]", "H1 and H2": "1 O at 0.97 Å, facing 1 O at 2.01 to 2.08 Å (O–H···O 138 to 140°)", "H3": "1 O at 0.98 Å, facing 1 O at 1.80 Å (O–H···O 170°)", "H4": "1 O at 0.96 Å, facing 1 O at 2.36 Å (O–H···O 151°)", "B1": "4 O (2 at 1.46 and 2 at 1.48 Å)", "B2 and B3": "3 O at 1.34 to 1.41 Å", "O1 and O5": "2 H at 0.96 to 0.98 Å (105 to 107° apart) and 2 K at 2.83 to 2.97 Å (K–O–K 94 to 99°)", "O2": "2 H at 0.97 Å (107° apart) and 2 K at 3.46 Å (K–O–K 121°)", "O3 and O6": "1 B at 1.34 to 1.35 Å, 1 Ga at 1.82 to 1.83 Å (B–O–Ga 123 to 131°) and 1 K at 2.72 to 2.94 Å", "O4, O7 and O8": "2 B at 1.36 to 1.48 Å (120 to 125° apart) and 1 K at 2.85 to 3.05 Å"}, "shortest_distances_of_other_pairs_Å": {"K–B": 3.3, "K–Ga": 3.91}, "lowest_mixture_of_other_formulas": [{"formula": "K2B4O5(OH)4·H2O", "space_group": "P-1", "share_of_atoms": 0.423, "formation_energy_eV_per_atom": -1.961}, {"formula": "Ga(OH)3", "space_group": "R-3", "share_of_atoms": 0.233, "formation_energy_eV_per_atom": -1.44, "structure_is_from": "the Materials Project"}, {"formula": "K4B10O15(OH)4", "space_group": "C2/c", "share_of_atoms": 0.19, "formation_energy_eV_per_atom": -2.347, "structure_is_from": "the Materials Project"}, {"formula": "KB5O7(OH)2·H2O", "space_group": "P2_1/c", "share_of_atoms": 0.154, "formation_energy_eV_per_atom": -2.145, "structure_is_from": "the Materials Project"}], "energy_above_that_mixture_meV_per_atom": 20}, "measured": ["The calculation began from the structure of COD 4308084 (doi:10.1021/ic070056v).", "Measured: volume 11.22 Å³/atom (291 K, diffraction)."], "notes_on_the_results": {"notes": ["DFT reaches this structure both by itself and after a learned potential has taken the relaxation's first steps. No distortion of lower symmetry was looked for, except any that an order of spins or orbitals brings, so the crystal may be unstable against one.", "The crystal's relaxation moved far from the starting structure.", "Its cell's b ends 9% shorter than in the measured structure from which it began, which is beyond the usual error.", "Through its 4 O, Ga shares corners with 4 B. Through its 4 O, B1 shares corners with 4 B (B–O–B 123 to 125°). Through their 3 O, B2 and B3 each share corners with 1 Ga and 2 B (B–O–B 120 to 125°). That count leaves out K.", "The formation energy is relative to bcc K, α-Ga, H₂ molecules, α-rhombohedral B and O₂ molecules.", "No moments survive from a start with parallel spins.", "The band gap is direct, at Γ."]}, "run_times": {"relaxation_and_ground_state": ["The learned potential PET-MAD, first guess at the structure, which DFT may not use (60 atoms): 95 s on 4 vCPUs (AMD EPYC).", "r²SCAN single point, 2 runs (60 atoms, 16 k-points, spin-polarised): 18 to 21 s each on 16 vCPUs (AMD EPYC).", "r²SCAN relaxation, 4 runs (60 atoms): from 14 s (16 k-points, 2 steps) to 42 s (16 k-points, 12 steps) on 16 vCPUs (AMD EPYC), summing to 1.9 min.", "r²SCAN single point with band energies, 2 runs (60 atoms, 16 k-points): 16 s (bands at 5 k-points) and 33 s (bands at 44 k-points) on 16 vCPUs (AMD EPYC).", "Together these used 61 vCPU-minutes."]}}